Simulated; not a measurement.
{"formula": "C16H12Cl2O4", "space_group": "P-1", "property": "refractive index and optical absorption", "method": {"name": "r²SCAN+rVV10 by independent particles, moved to HSE06's gap, without excitons, local fields, phonons or spin–orbit coupling", "program": "dft", "known_error": "In our tests on three crystals of molecules or rare-gas atoms the refractive index was 6 to 9% too high, partly because their relaxed cells are denser than the measured ones."}, "notes": ["Local fields, which are strong in a molecule or a molecular ion, would lower the index most along its bonds, and can halve the birefringence, though they hardly changed a carbonate's.", "The onsets rest on HSE06's gap, which is too narrow in such crystals, and leave out excitons, which lower a real edge and so take back much of that error, or reverse it. In our two tests, that gap lay 0.3 and 0.4 eV above the measured edge of absorption.", "Coordinates of k are in the reciprocal axes of the conventional cell.", "The remaining notes are on the crystal's structure and ground state.", "In a crystal of molecules, the gap in r²SCAN+rVV10 was typically 35 to 45% narrower than by G₀W₀ in our tests."], "structure": {"cell": {"a": 7.588, "b": 7.885, "c": 12.512, "alpha": 104.14, "beta": 99.01, "gamma": 91.58}, "sites": [["C", "2i", 0.0487, 0.1053, 0.3764], ["C", "2i", 0.0525, 0.2384, 0.4737], ["C", "2i", 0.1045, 0.7242, 0.483], ["C", "2i", 0.1106, 0.9888, 0.6779], ["C", "2i", 0.1465, 0.3165, 0.1682], ["C", "2i", 0.1735, 0.1468, 0.1122], ["C", "2i", 0.1828, 0.4561, 0.1232], ["C", "2i", 0.2263, 0.3346, 0.528], ["C", "2i", 0.2396, 0.1162, 0.0121], ["C", "2i", 0.2462, 0.4281, 0.0214], ["C", "2i", 0.2647, 0.8179, 0.5358], ["C", "2i", 0.2658, 0.9482, 0.6335], ["C", "2i", 0.2755, 0.2556, 0.9682], ["C", "2i", 0.2831, 0.5709, 0.9678], ["C", "2i", 0.3529, 0.6294, 0.8018], ["C", "2i", 0.3889, 0.5259, 0.6909], ["H", "2i", 0.1013, 0.622, 0.4072], ["H", "2i", 0.115, 0.0934, 0.7528], ["H", "2i", 0.0981, 0.3427, 0.2473], ["H", "2i", 0.1449, 0.0375, 0.1466], ["H", "2i", 0.1728, 0.0759, 0.3452], ["H", "2i", 0.2379, 0.7081, 0.7922], ["H", "2i", 0.2647, -0.0159, 0.9704], ["H", "2i", 0.3308, 0.2335, 0.8919], ["H", "2i", 0.3874, 0.7884, 0.5034], ["H", "2i", 0.4361, 0.6112, 0.643], ["H", "2i", 0.4692, 0.7164, 0.8472], ["H", "2i", 0.4886, 0.4312, 0.7009], ["O", "2i", 0.2222, 0.432, 0.6315], ["O", "2i", 0.2852, 0.7267, 0.0095], ["O", "2i", 0.3153, 0.5046, 0.8635], ["O", "2i", 0.3588, 0.326, 0.4843], ["Cl", "2i", 0.1447, 0.6629, 0.1998], ["Cl", "2i", 0.4665, 0.0628, 0.7028]], "relaxed_in": "r²SCAN+rVV10", "starting_structure": "a measured one from the Crystallography Open Database"}, "values": {"refractive_index_at_long_wavelengths": 1.77, "electronic_permittivity": 3.12, "refractive_index_at_589_nm": 1.81, "refractive_index_at_589_nm_by_polarisation": {"at 49° from c": 1.67, "at 30° from a": 1.85, "at 45° from b": 1.92}, "birefringence_at_long_wavelengths": 0.228, "birefringence_at_589_nm": 0.251, "abbe_number": 22, "onset_of_direct_absorption_at_1_per_μm_eV": 4.46, "onset_above_band_gap_eV": 0.07, "onset_of_direct_absorption_at_10_per_μm_eV": 4.65, "direct_absorption_at_589_nm_per_μm": 0, "efficiency_of_an_ideal_solar_cell_0.5_μm_thick_by_direct_absorption_percent": 0.0}, "ground_state": {"method": "r²SCAN+rVV10", "program": "dft", "energy_above_hull_meV_per_atom": 244, "magnetic_order": "none"}, "notes_on_the_results": {"notes": ["Every transition is moved up by 0.78 eV, which makes the least direct gap 4.43 eV, as in HSE06. The band gap in HSE06 is 4.38 eV, and without phonons nothing is absorbed between the two.", "The transition across r²SCAN+rVV10's least direct gap, at the zone-boundary point k = (0, 0.5, 0), is forbidden or nearly so: its Kane energy 2|p|²/m is under 0.01 eV. The first transition at that point whose mean Kane energy is 1 eV or more lies 0.41 eV higher.", "The polarisations' onsets lie close together: their spread, from where one reaches 1 per μm to where all do, is 0.04 eV.", "Up to 11 eV, the mean ε₂, smoothed by 0.1 eV, has 6 peaks, of which the lowest in energy and the most prominent are 5.4 at 4.9 eV, 3.9 at 5.4 eV, 3.3 at 6.2 eV and 1.1 at 7.6 eV."]}, "run_times": {"this_property": ["HSE06 single point with band energies (68 atoms, 12 k-points, bands at 6 k-points): 75 s on 32 vCPUs (Intel Xeon).", "r²SCAN+rVV10 single point with independent-particle optics (68 atoms, 24 k-points, 283 bands, k·p interpolation between the k-points): 85 s on 16 vCPUs (Intel Xeon).", "r²SCAN+rVV10 single point with independent-particle optics (68 atoms, 24 k-points, 1 k-point for the optics, 105 empty bands): 67 s on 16 vCPUs (Intel Xeon).", "Together these used 81 vCPU-minutes."]}}